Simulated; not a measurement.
{"formula": "HfRhIrGa", "space_group": "I-4m2", "property": "electric field gradients and quadrupole couplings", "method": {"name": "r²SCAN", "program": "dft", "known_error": "These runs use's own PAW data, which differ from the ground state's."}, "notes": ["The gradients are for atoms at rest. Vzz is the tensor's principal value of largest size. A coupling is the size of eQVzz/h, for the isotope's tabulated quadrupole moment Q (Stone, IAEA, INDC(NDS)-0833, 2021).", "Spin–orbit coupling is left out, which can move the gradients at and beside Hf and Ir. In our tests it moved some heavy elements' by next to nothing, and Bi's in Bi₂Se₃ by over half."], "caution": "Some of these results are doubtful; see the notes after them.", "structure": {"cell": {"a": 4.203, "c": 6.99}, "sites": [["Hf", "2a", 0, 0, 0], ["Rh", "2c", 0, 0.5, 0.25], ["Ir", "2d", 0, 0.5, 0.75], ["Ga", "2b", 0, 0, 0.5]], "relaxed_in": "r²SCAN", "starting_structure": "a calculated one from the Open Quantum Materials Database"}, "values": {"sites": {"Hf": {"Vzz_1e21_V_per_m2": -4.08, "asymmetry": 0.0, "isotope": "177Hf", "quadrupole_coupling_size_MHz": 333, "highest_NQR_line_MHz": 71.3}, "Rh": {"Vzz_1e21_V_per_m2": 2.68, "asymmetry": 0.0}, "Ir": {"Vzz_1e21_V_per_m2": 9.86, "asymmetry": 0.0, "Vzz_axis": "along c", "isotope": "191Ir", "quadrupole_coupling_size_MHz": 195, "highest_NQR_line_MHz": 97.3}, "Ga": {"Vzz_1e21_V_per_m2": 0.7, "asymmetry": 0.0, "isotope": "69Ga", "quadrupole_coupling_size_MHz": 2.9, "highest_NQR_line_MHz": 1.45}}}, "ground_state": {"method": "r²SCAN", "program": "dft", "energy_above_hull_meV_per_atom": 0, "magnetic_order": "none"}, "notes_on_the_results": {"notes": ["By Löwdin's projections in the DFT code, Ir's d orbitals hold 8.04 electrons, and dxy + dx²−y² − (dxz + dyz)/2 − dz² is −0.05, with z along the axis of Vzz. These counts move charge from anions to cations, so they compare only between sites with like neighbours, and to about 0.03 electron. A positive imbalance makes Vzz more positive, but uneven p orbitals, which aren't counted, often outweigh it.", "The gradient at Ir is less sure than the known error says.", "At Hf, Rh and Ga, a coarser mesh of k-points may change the gradient by up to a quarter, or by 0.04 × 10²¹ V/m² where it is small."]}, "run_times": {"this_property": ["r²SCAN single point with electric field gradients (4 atoms, 16,384 k-points): 82 s on 4 vCPUs (Intel Xeon).", "r²SCAN single point with electric field gradients on a coarser k-mesh as a check (4 atoms, 6,400 k-points): 30 s on 4 vCPUs (Intel Xeon).", "r²SCAN single point (4 atoms, 3,456 k-points): 45 s on 4 vCPUs (AMD EPYC).", "Together these used 10 vCPU-minutes."]}}